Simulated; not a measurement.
{"formula": "Ba2HgCdPb2", "space_group": "P3m1", "property": "band gap", "method": {"name": "HSE06, without phonons or spin–orbit coupling, but for the values that name the coupling", "program": "dft", "known_error": "In our tests HSE06 closed several narrow gaps, of up to 0.3 eV, and an optical one of 0.75 eV. A zero can also be false where the real crystal has a lower symmetry."}, "structure": {"cell": {"a": 5.158, "c": 8.892}, "sites": [["Ba", "1a", 0, 0, 0], ["Ba", "1a", 0, 0, 0.4955], ["Hg", "1b", "1/3", "2/3", 0.2142], ["Cd", "1c", "2/3", "1/3", 0.7153], ["Pb", "1b", "1/3", "2/3", 0.7816], ["Pb", "1c", "2/3", "1/3", 0.2842]], "relaxed_in": "r²SCAN", "starting_structure": "a calculated one from the Open Quantum Materials Database"}, "values": {"band_gap_eV": 0.0, "band_gap_with_spin_orbit_eV": 0.0}, "ground_state": {"method": "r²SCAN", "program": "dft", "energy_above_hull_meV_per_atom": 5, "band_gap_eV": 0.0, "band_gap_with_spin_orbit_eV": 0.0, "magnetic_order": "none"}, "notes_on_the_results": {"notes": ["When HSE06 is made self-consistent with spin–orbit coupling, there is still no gap."]}, "run_times": {"this_property": ["HSE06 single point with band energies (6 atoms, 81 k-points, bands at 3 k-points): 18 s on 16 vCPUs (AMD EPYC).", "r²SCAN+SOC single point with band energies (6 atoms, 196 k-points, with a search for the band edges over many further k-points): 21 s on 16 vCPUs (Intel Xeon).", "HSE06+SOC single point with band energies (6 atoms, 81 k-points, bands at 2 k-points): 14 min on 16 vCPUs (AMD EPYC).", "Together these used 3.9 vCPU-hours."]}}